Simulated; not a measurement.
{"case": "La in place of Si at the interface of SiO₂ on Si(001), graded model", "method": "The results below are calculated by density functional theory, and not measured. Each follows the name of its functional. The learned potential PET-MAD relaxed 272 starting structures. From its lowest, undistorted sites and displacements of the best, r²SCAN in our DFT code (PAW, 500 eV, Gaussian smearing of 0.1 eV) relaxed 38 to 0.02 eV/Å on a shifted 3×3 k-mesh, and gave the listed sites' values on 6×6. The slab has a dipole correction. Its two ends are held, at the distance that PET-MAD's relaxation or else the clean cell gave, unless r²SCAN's stress across it was over 0.3 GPa and so reset that. HSE06, also in our DFT code, ran on the whole cell at r²SCAN's structures. Its value is its difference from r²SCAN on 3×3, added to r²SCAN's. Taking that on 2×2 instead moves the energies and shifts that are given by up to 0.03 eV. For the lower density, only each region's lowest site, and any undistorted rival of a distorted one, were relaxed again by r²SCAN in a wider cell, with spin where they had it and values on 2×2. The meshes leave a change of under about 0.03 eV between the densities unresolved. A site has spin only where a moment is given. Nothing has spin–orbit coupling.", "check_against_measurements": "This method failed its check against measurements: at Si/SiO₂, r²SCAN missed six segregation energies from silicon's interior by 0.46 eV (root mean square), binding all five donors and acceptors 0.4 to 0.5 eV too weakly, and HSE06 did no better. Four energies that involve the oxide's interior put the dopant 2.5 to 4.6 eV too high there, and five potential steps missed measured changes in the band offset, mostly at unknown densities of dopant, by 1.06 eV, against 0.64 eV for guessing no change. No measurement tested the offsets themselves, which site is lowest, or any interface but SiO₂ on Si and on SiC.", "numerical_checks": "In 13 cases at insulators, r²SCAN single points in VASP came within 0.06 eV of our DFT code's for one segregation energy each and any shift, and a finer k-mesh moved those by up to 0.03 eV. A longer search found one lower site for that energy, of N by 0.18 eV, and a form of Se in Si that only a dense sheet can take.", "limits": "This is one ordered interface at 0 K, with one dopant atom in each cell. It has no steps, dislocations, vacancies, clusters or second phases, which can dominate a real sample, and nothing tests whether so much of the dopant would dissolve.", "interface": "Calculated figures here are r²SCAN's, unless another method is named. The slab has 30 Å of Si(001), at r²SCAN's lattice constant (a = 5.444 Å), under 15 Å of SiO₂. The oxide is one small network of SiO₄ tetrahedra, of about 2.1 g/cm³ on average, which stands in for the glass but repeats with the cell. The middle of its widest cage is about 3.1 Å from the nearest atom. No bond dangles, and hydrogen closes both outer faces. The cell has four Si atoms that bond both to O and to the semiconductor, with which they are counted. They lie over 2.4 Å of height, and of them one has one O neighbour, two have two O neighbours and one has three O neighbours. One O atom bridges two of them. It is from 256 networks that were annealed by switching bonds under a model of springs. Of the denser ones with this bonding, the learned potential PET-MAD picked and annealed four of low energy, and r²SCAN's energies chose among those. A real interface has many local structures, and this is only one. It was relaxed in r²SCAN with its top free, and its outer atoms at both ends are held from then on. Two dozen coolings of 3 ps with PET-MAD, which began at 700 to 1900 K, all returned to it.", "definitions": "The segregation energy is that of the cell with La on the lowest site found at the interface, less that with it on the lowest found in one side's interior, both in place of Si. It is negative where the dopant prefers the interface, which reaches from about 4.2 Å under the boundary to 3.5 Å over it. The boundary is the height at which Si, below, meets SiO₂. The energies in sites count from that lowest site at the interface. Every cell is neutral and has one dopant, so in an interior too the dopants form a sheet. Its carriers can pass to the other side, 1 to 2 nm away, so that reference isn't a bulk crystal's at a set Fermi level. The shift, or potential step, is the rise that the dopant gives to the bands of SiO₂ against those of Si, from the electrostatic potential at each side's deep atoms. La was also tried in place of O or as an interstitial, with DFT only where the potential put that near the lowest. Sites that replace different atoms are compared at the chemical potentials that the crystals Si and SiO₂ set, which is the oxygen-poor limit, with silica or germania in the quartz form.", "warnings": ["Some of these results are doubtful; see the notes after them."], "dopant_density_in_1e14_per_cm2": 1.69, "segregation_energy_eV": {"from the interior of Si": {"r2SCAN": null, "HSE06": null}, "from the interior of SiO₂": {"r2SCAN": null, "HSE06": null}}, "potential_step_eV": {"r2SCAN": -1.16, "HSE06": -1.22}, "lowest_site_at_the_interface": {"relaxed_in": "r2SCAN", "place": "the interface", "sort": "in place of Si", "height_over_the_boundary_A": 0.3, "neighbours": "4 O at 2.15 to 2.73 Å and 2 Si at 3.06 to 3.08 Å", "replaces_atom": 100, "moved_off_that_site_A": 2.2, "largest_move_of_another_atom_A": 0.6}, "partition_energy_eV": {"inside SiO₂ less inside Si": {"r2SCAN": null, "HSE06": null}}, "at_a_lower_density_in_r2SCAN": {"dopant_density_in_1e14_per_cm2": 0.42, "segregation_energy_eV": {"from the interior of Si": -2.55, "from the interior of SiO₂": null}, "potential_step_eV": -0.38, "neighbours_at_the_interface": "4 O at 2.14 to 2.83 Å and 2 Si at 3.07 to 3.14 Å"}, "sites": [{"relaxed_in": "r2SCAN", "place": "the interior of Si", "sort": "in place of Si", "height_over_the_boundary_A": -13.9, "neighbours": "7 Si at 2.84 to 3.62 Å", "replaces_atom": 42, "moved_off_that_site_A": 0.9, "an_atom_beside_it_bonds_to_one_beside_its_copy_in_the_next_cell": true, "largest_move_of_another_atom_A": 0.9, "counts_as_the_interface": false, "energy_eV": {"r2SCAN": 1.75, "HSE06": 1.64}, "raises_the_upper_ends_levels_against_the_lowers_by_eV": {"r2SCAN": -0.41}}, {"relaxed_in": "r2SCAN", "place": "the sixth atomic layer of Si", "sort": "in place of Si", "height_over_the_boundary_A": -6.9, "neighbours": "8 Si at 2.86 to 3.44 Å", "replaces_atom": 24, "moved_off_that_site_A": 0.9, "an_atom_beside_it_bonds_to_one_beside_its_copy_in_the_next_cell": true, "largest_move_of_another_atom_A": 0.9, "counts_as_the_interface": false, "energy_eV": {"r2SCAN": 1.79}, "raises_the_upper_ends_levels_against_the_lowers_by_eV": {"r2SCAN": -0.59}}, {"relaxed_in": "r2SCAN", "place": "the third atomic layer of Si", "sort": "in place of Si", "height_over_the_boundary_A": -4.5, "neighbours": "7 Si at 2.84 to 3.49 Å", "replaces_atom": 11, "moved_off_that_site_A": 0.9, "an_atom_beside_it_bonds_to_one_beside_its_copy_in_the_next_cell": true, "largest_move_of_another_atom_A": 0.9, "counts_as_the_interface": true, "energy_eV": {"r2SCAN": 1.49}, "potential_step_eV": {"r2SCAN": null}}, {"relaxed_in": "r2SCAN", "place": "the first atomic layer of Si", "sort": "in place of Si", "height_over_the_boundary_A": -0.3, "neighbours": "5 O at 2.13 to 3.10 Å and 3 Si at 3.06 to 3.18 Å", "replaces_atom": 98, "moved_off_that_site_A": 1.0, "largest_move_of_another_atom_A": 1.2, "counts_as_the_interface": true, "energy_eV": {"r2SCAN": 0.05, "HSE06": 0.02}, "potential_step_eV": {"r2SCAN": -0.74, "HSE06": -0.78}}, {"relaxed_in": "r2SCAN", "place": "the interface", "sort": "in place of Si", "height_over_the_boundary_A": 0.3, "neighbours": "4 O at 2.15 to 2.73 Å and 2 Si at 3.06 to 3.08 Å", "replaces_atom": 100, "moved_off_that_site_A": 2.2, "largest_move_of_another_atom_A": 0.6, "counts_as_the_interface": true, "energy_eV": {"r2SCAN": 0.0, "HSE06": 0.0}, "potential_step_eV": {"r2SCAN": -1.16, "HSE06": -1.22}}, {"relaxed_in": "r2SCAN", "place": "the first atomic layer of Si", "sort": "in place of Si", "height_over_the_boundary_A": 1.3, "neighbours": "3 O at 2.14 to 2.29 Å and 1 Si at 3.14 Å", "replaces_atom": 106, "largest_move_of_another_atom_A": 0.8, "moment_muB": {"r2SCAN": 1.0}, "counts_as_the_interface": true, "energy_eV": {"r2SCAN": 0.17}, "potential_step_eV": {"r2SCAN": 1.55}}, {"relaxed_in": "r2SCAN", "place": "the interface", "sort": "in place of Si", "height_over_the_boundary_A": 1.6, "neighbours": "6 O at 2.20 to 3.07 Å", "replaces_atom": 105, "moved_off_that_site_A": 0.6, "largest_move_of_another_atom_A": 1.9, "moment_muB": {"r2SCAN": 1.0}, "counts_as_the_interface": true, "energy_eV": {"r2SCAN": 0.24}, "potential_step_eV": {"r2SCAN": -0.35}}, {"relaxed_in": "r2SCAN", "place": "the interior of SiO₂", "sort": "in place of Si", "height_over_the_boundary_A": 9.1, "neighbours": "5 O at 2.23 to 2.88 Å", "replaces_atom": 97, "moved_off_that_site_A": 0.5, "largest_move_of_another_atom_A": 1.5, "moment_muB": {"r2SCAN": 0.7}, "counts_as_the_interface": false, "energy_eV": {"r2SCAN": 2.49}, "raises_the_upper_ends_levels_against_the_lowers_by_eV": {"r2SCAN": 2.54}}], "change_in_an_electrons_potential_energy": {"about": "In r²SCAN, with the dopant on that lowest site: the median over the other atoms in slices of 4 Å, against the deep atoms of Si.", "height_over_the_boundary_A": [-29, -26, -22, -17, -13, -10, -7, -2, 2, 6, 10, 14], "eV": [0.0, 0.0, 0.0, 0.0, 0.0, 0.0, 0.0, -0.08, -1.02, -1.17, -1.15, -1.15]}, "why_null": ["For r²SCAN's segregation energy from Si, HSE06's segregation energy from Si and a shift in sites: a site's form may exist only in a dense sheet, and no wider cell bore it out.", "For r²SCAN's segregation energy from SiO₂, HSE06's segregation energy from SiO₂, r²SCAN's partition energy, HSE06's partition energy and the lower density's energy from SiO₂: inside SiO₂ the dopant trades charge with Si, so that its energy there is largely that of charging the slab, and depends on its depth."], "structures": {"about": "Cartesian positions in Å, both relaxed in r²SCAN. The doped one has the lowest site at the interface, and began from PET-MAD's relaxed structure. Atoms count from 1.", "cell": [[7.6995, 0.0, 0.0], [0.0, 7.6995, 0.0], [0.0, 0.0, 59.8779]], "boundary_z": 37.13, "held_atoms": [81, 82, 83, 84, 85, 86, 87, 88, 89, 90, 91, 92, 93, 94, 95, 96, 101, 103, 118, 119, 120, 121, 125, 127, 134, 141, 150, 156, 159], "clean": ["Si 2.568 6.388 47.371", "Si 4.030 1.431 51.737", "Si 6.597 5.967 43.542", "Si 6.561 5.600 51.780", "Si 5.787 2.005 34.659", "Si 5.857 5.680 34.618", "Si 1.823 2.038 34.635", "Si 1.973 5.717 34.680", "Si 5.777 3.834 33.173", "Si 5.808 0.004 33.382", "Si 1.896 0.014 33.392", "Si 1.933 3.883 33.189", "Si 3.851 3.862 31.847", "Si 3.850 0.024 32.026", "Si 0.005 7.698 31.972", "Si 0.009 3.863 31.849", "Si 3.856 1.898 30.569", "Si 3.845 5.834 30.579", "Si 0.018 1.902 30.561", "Si 7.693 5.812 30.549", "Si 5.783 1.913 29.209", "Si 5.764 5.813 29.202", "Si 1.937 1.907 29.198", "Si 1.928 5.809 29.204", "Si 5.772 3.861 27.868", "Si 5.777 0.014 27.820", "Si 1.929 0.007 27.816", "Si 1.933 3.859 27.865", "Si 3.853 3.858 26.494", "Si 3.854 0.010 26.463", "Si 0.002 0.010 26.465", "Si 0.002 3.861 26.503", "Si 3.851 1.941 25.117", "Si 3.854 5.776 25.119", "Si 0.001 1.944 25.123", "Si 0.002 5.775 25.122", "Si 5.777 1.939 23.759", "Si 5.778 5.777 23.758", "Si 1.925 1.939 23.759", "Si 1.927 5.778 23.760", "Si 5.777 3.857 22.392", "Si 5.778 0.008 22.403", "Si 1.926 0.008 22.404", "Si 1.927 3.858 22.393", "Si 3.852 3.857 21.034", "Si 3.852 0.007 21.042", "Si 0.002 0.007 21.040", "Si 0.002 3.857 21.033", "Si 3.852 1.929 19.677", "Si 3.851 5.783 19.677", "Si 0.002 1.930 19.676", "Si 0.002 5.783 19.676", "Si 5.776 1.929 18.315", "Si 5.776 5.781 18.315", "Si 1.927 1.929 18.315", "Si 1.927 5.781 18.315", "Si 5.776 3.855 16.956", "Si 5.776 0.005 16.953", "Si 1.927 0.005 16.953", "Si 1.927 3.855 16.956", "Si 3.851 3.854 15.594", "Si 3.851 0.004 15.593", "Si 0.001 0.004 15.593", "Si 0.001 3.854 15.595", "Si 3.851 1.929 14.233", "Si 3.851 5.778 14.233", "Si 0.001 1.929 14.233", "Si 0.001 5.778 14.233", "Si 5.776 1.928 12.872", "Si 5.776 5.777 12.872", "Si 1.926 1.928 12.872", "Si 1.926 5.777 12.872", "Si 5.775 3.852 11.512", "Si 5.775 0.002 11.512", "Si 1.926 0.002 11.512", "Si 1.926 3.852 11.512", "Si 3.850 3.850 10.153", "Si 3.850 0.000 10.153", "Si 0.001 0.000 10.153", "Si 0.001 3.850 10.153", "Si 3.850 1.925 8.796", "Si 3.850 5.775 8.796", "Si 0.000 1.925 8.796", "Si 0.000 5.775 8.796", "Si 5.775 1.925 7.435", "Si 5.775 5.775 7.435", "Si 1.925 1.925 7.435", "Si 1.925 5.775 7.435", "H 5.775 0.771 6.500", "H 5.775 3.079 6.500", "H 5.775 6.929 6.500", "H 5.775 4.621 6.500", "H 1.925 3.079 6.500", "H 1.925 0.771 6.500", "H 1.925 4.621 6.500", "H 1.925 6.929 6.500", "Si 0.177 2.586 46.601", "Si 3.782 2.265 35.870", "Si 1.968 2.787 40.351", "Si 0.054 5.089 35.896", "Si 3.562 6.149 51.914", "Si 5.222 1.011 42.719", "Si 6.892 2.528 52.227", "Si 1.234 5.495 49.870", "Si 0.532 6.769 38.531", "Si 7.414 2.028 38.225", "Si 2.135 0.528 42.471", "Si 7.648 2.681 35.967", "Si 1.035 5.633 41.309", "Si 4.875 1.760 39.806", "Si 5.565 3.366 44.715", "Si 3.322 1.233 48.821", "Si 3.211 3.492 46.707", "Si 3.588 7.570 38.010", "Si 0.654 2.492 49.526", "Si 0.760 7.583 45.197", "Si 3.961 5.340 35.943", "H 6.819 6.610 52.815", "H 3.142 5.327 53.054", "H 0.042 1.942 53.266", "H 2.922 2.355 52.011", "O 1.807 4.256 40.994", "O 3.630 0.902 42.907", "O 3.693 2.490 47.881", "O 3.697 7.689 52.402", "O 5.963 2.483 38.836", "O 7.405 2.079 50.753", "O 7.341 6.458 44.896", "O 5.580 4.763 43.894", "O 7.361 0.404 38.304", "O 3.516 2.643 39.888", "O 1.212 0.543 43.791", "O 2.082 7.198 38.421", "O 7.496 5.895 50.487", "O 1.323 6.080 48.367", "O 2.015 6.887 45.939", "O 6.767 3.418 45.792", "O 3.627 1.186 37.077", "O 0.258 6.149 39.990", "O 1.409 3.886 49.855", "O 2.456 6.091 50.737", "O 4.260 1.256 50.134", "O 0.161 1.038 46.144", "O 1.773 1.347 49.299", "O 3.419 5.029 47.173", "O 0.106 5.670 37.434", "O 1.650 3.222 46.357", "O 7.663 5.383 42.481", "O 4.461 0.262 39.309", "O 5.377 2.005 52.412", "O 2.099 6.760 41.785", "O 1.592 1.641 41.432", "O 5.844 7.239 42.902", "O 5.568 1.587 41.251", "O 5.809 2.067 43.785", "O 6.939 4.140 52.375", "O 3.506 7.542 48.014", "O 4.115 3.218 45.406", "O 4.997 5.633 51.344", "O 0.955 2.624 39.094", "O 4.197 6.286 37.255", "O 3.854 3.791 36.489", "O 7.491 2.657 48.172"], "doped": ["Si 2.615 6.355 47.386", "Si 4.030 1.431 51.740", "Si 6.694 5.942 43.614", "Si 6.561 5.600 51.781", "Si 5.658 1.928 34.693", "Si 5.652 5.707 34.515", "Si 1.648 2.062 34.573", "Si 1.485 5.780 34.658", "Si 5.610 3.794 33.191", "Si 5.598 0.004 33.299", "Si 1.735 0.026 33.329", "Si 1.721 3.948 33.180", "Si 3.672 3.845 31.849", "Si 3.665 0.040 31.932", "Si -0.169 7.730 31.920", "Si -0.181 3.862 31.815", "Si 3.675 1.921 30.505", "Si 3.694 5.812 30.550", "Si -0.157 1.920 30.503", "Si 7.526 5.820 30.521", "Si 5.613 1.931 29.154", "Si 5.608 5.816 29.160", "Si 1.766 1.920 29.138", "Si 1.771 5.798 29.175", "Si 5.629 3.873 27.812", "Si 5.626 0.020 27.780", "Si 1.782 0.001 27.782", "Si 1.781 3.868 27.809", "Si 3.711 3.867 26.444", "Si 3.709 0.012 26.421", "Si -0.140 0.009 26.426", "Si -0.140 3.869 26.446", "Si 3.723 1.944 25.074", "Si 3.726 5.783 25.069", "Si -0.124 1.943 25.079", "Si -0.126 5.783 25.069", "Si 5.656 1.940 23.715", "Si 5.655 5.783 23.707", "Si 1.804 1.942 23.712", "Si 1.805 5.784 23.710", "Si 5.670 3.859 22.346", "Si 5.670 0.013 22.352", "Si 1.820 0.013 22.353", "Si 1.819 3.862 22.346", "Si 3.750 3.859 20.986", "Si 3.750 0.011 20.990", "Si -0.100 0.011 20.990", "Si -0.100 3.859 20.985", "Si 3.765 1.933 19.625", "Si 3.765 5.785 19.627", "Si -0.085 1.933 19.625", "Si -0.085 5.786 19.626", "Si 5.695 1.932 18.264", "Si 5.695 5.784 18.264", "Si 1.845 1.932 18.263", "Si 1.845 5.783 18.265", "Si 5.710 3.858 16.903", "Si 5.710 0.007 16.902", "Si 1.860 0.007 16.902", "Si 1.860 3.857 16.903", "Si 3.790 3.856 15.541", "Si 3.790 0.006 15.540", "Si -0.060 0.006 15.540", "Si -0.060 3.856 15.541", "Si 3.805 1.930 14.179", "Si 3.805 5.780 14.179", "Si -0.044 1.930 14.179", "Si -0.044 5.780 14.179", "Si 5.735 1.929 12.818", "Si 5.735 5.778 12.817", "Si 1.885 1.929 12.818", "Si 1.885 5.778 12.817", "Si 5.750 3.853 11.456", "Si 5.750 0.003 11.457", "Si 1.900 0.003 11.457", "Si 1.900 3.853 11.456", "Si 3.830 3.851 10.096", "Si 3.830 0.001 10.097", "Si -0.020 0.001 10.097", "Si -0.020 3.851 10.096", "Si 3.850 1.925 8.738", "Si 3.850 5.775 8.738", "Si 0.000 1.925 8.738", "Si 0.000 5.775 8.738", "Si 5.775 1.925 7.377", "Si 5.775 5.775 7.377", "Si 1.925 1.925 7.377", "Si 1.925 5.775 7.377", "H 5.775 0.771 6.443", "H 5.775 3.079 6.443", "H 5.775 6.929 6.443", "H 5.775 4.621 6.443", "H 1.925 3.079 6.443", "H 1.925 0.771 6.443", "H 1.925 4.621 6.443", "H 1.925 6.929 6.443", "Si 0.245 2.606 46.604", "Si 3.609 2.316 35.788", "Si 2.099 2.696 40.389", "La -1.593 4.800 37.404", "Si 3.562 6.149 51.914", "Si 5.337 0.966 42.716", "Si 6.892 2.528 52.227", "Si 1.237 5.484 49.877", "Si 0.686 6.837 38.884", "Si 7.586 1.918 38.312", "Si 2.277 0.422 42.522", "Si 7.548 2.447 36.041", "Si 1.238 5.463 41.534", "Si 5.006 1.717 39.753", "Si 5.624 3.351 44.705", "Si 3.336 1.219 48.829", "Si 3.271 3.483 46.703", "Si 3.552 7.667 37.952", "Si 0.673 2.489 49.539", "Si 0.832 7.581 45.224", "Si 3.572 5.448 35.671", "H 6.819 6.610 52.815", "H 3.142 5.327 53.054", "H 0.042 1.942 53.266", "H 2.922 2.355 52.011", "O 1.997 4.072 41.238", "O 3.756 0.837 42.982", "O 3.713 2.464 47.876", "O 3.697 7.689 52.402", "O 6.088 2.579 38.847", "O 7.405 2.079 50.753", "O 7.356 6.497 44.984", "O 5.623 4.771 43.920", "O 7.496 0.475 39.055", "O 3.635 2.586 39.848", "O 1.293 0.504 43.801", "O 2.225 7.316 38.779", "O 7.496 5.895 50.487", "O 1.354 6.035 48.362", "O 2.077 6.852 45.947", "O 6.824 3.407 45.781", "O 3.409 1.310 37.090", "O 0.451 5.953 40.223", "O 1.424 3.876 49.896", "O 2.456 6.091 50.737", "O 4.273 1.257 50.140", "O 0.276 1.057 46.168", "O 1.787 1.340 49.310", "O 3.496 5.014 47.186", "O 0.185 5.975 37.657", "O 1.703 3.268 46.349", "O 7.848 5.268 42.705", "O 4.700 0.272 39.069", "O 5.377 2.005 52.412", "O 2.310 6.599 41.969", "O 1.772 1.443 41.371", "O 6.012 7.208 42.874", "O 5.624 1.501 41.220", "O 5.903 2.074 43.747", "O 6.939 4.140 52.375", "O 3.528 7.520 48.042", "O 4.180 3.183 45.406", "O 4.997 5.633 51.344", "O 1.057 2.741 39.146", "O 3.982 6.347 37.098", "O 3.743 3.899 36.386", "O 7.538 2.682 48.170"]}, "notes_on_the_results": {"warnings": ["In r²SCAN a site in the first atomic layer of Si is only 0.05 eV over the interface's lowest and gives a shift of −0.74 eV, so the shift hangs on which is taken.", "The doped cell has a partly filled band. So its step includes the band bending in Si by any carriers that balance the dopant's charge, and isn't a change in the band offset.", "On one or more of the main sites, an atom beside La bonds to one beside its copy in the next cell. A lone dopant may not be able to take that form, so any values at the lower density are the better guide."]}, "run_times": ["r²SCAN relaxation in our DFT code, 69 runs (163 to 164 atoms): 84 to 1,529 s each on 16 vCPUs (AMD EPYC, Intel Xeon).", "search of the dopant's sites with the learned potential PET-MAD (163 atoms): 874 s on 16 vCPUs (AMD EPYC).", "r²SCAN single point in our DFT code, 20 runs (2 to 163 atoms): 4 to 324 s each on 16 vCPUs (AMD EPYC).", "r²SCAN single point in our DFT code, 8 runs (163 to 652 atoms): 261 to 803 s each on 32 vCPUs (AMD EPYC).", "HSE06 single point in our DFT code, 4 runs (163 atoms): 118 to 182 s each on 32 vCPUs (AMD EPYC).", "HSE06 single point in our DFT code, 4 runs (163 atoms): 116 to 144 s each on 16 vCPUs (AMD EPYC).", "r²SCAN relaxation in our DFT code, 3 runs (652 atoms): 544 to 1,142 s each on 60 vCPUs (Intel Xeon).", "r²SCAN band edges of a bulk crystal in our DFT code, 2 runs (2 atoms): 4 to 5 s each on 16 vCPUs (AMD EPYC).", "HSE06 band edges of a bulk crystal in our DFT code (2 atoms): 6 s on 16 vCPUs (AMD EPYC)."]}